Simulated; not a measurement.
{"step": "CH3CH(CH3)NC(CH2)NC(CH3)CH3* → CH3CH(CH2)NC(CH2)NC(CH3)CH3* + H*", "face": "NiSi(111)", "about": "Part of a network of reactions for the thermal atomic layer deposition of NiSi on itself. The slab was cut from the crystal at rev-vdW-DF2's lattice (a = 5.156, b = 3.364, c = 5.600 Å), and is 8.2 Å thick, with its lowest 57% of atoms held and Ni and Si outermost. In rev-vdW-DF2 it had the lowest surface energy, by only 1 to 3%, of 39 endings of 9 low-index faces that aren't polar, each in its smallest cell, at chemical potentials midway between those of the film's equilibria with its two neighbouring solids. In rev-vdW-DF2's tests of this slab with Cl, CO and an adatom, a finer k-mesh than the energies' moved an energy of adsorption by up to 0.01 eV (0.8%), a wider cell (where the site was the same) by 0.009 eV (0.7%), and more held layers by 0.03 eV (2.3%), where the percentages are of those energies' mean size.", "method": "Plane-wave PAW DFT in our DFT code. rev-vdW-DF2 made the structures and vibrations, from starts that learned potentials proposed, and r²SCAN+rVV10, optB88-vdW and RPBE are single points on those structures. optB88-vdW is close kin to rev-vdW-DF2, so their agreement shows little, and RPBE has no dispersion, so it binds large fragments too weakly. A star marks what is adsorbed. Each fragment is alone in its cell on a clean face, where a film that grows is crowded and rough. Energies are electronic, with no zero-point energy unless they say so. The slab is Ni56Si64, with its lowest 68 atoms held, in a cell of 1.54 nm² by 25 Å, with a dipole correction. Its k-mesh is 2×2 shifted for structures and 3×3 shifted for energies, which are extrapolated from a Gaussian smearing of 0.2 eV. Each energy had a search for lower electronic states. rev-vdW-DF2's also tested for a magnet, and the other methods have spin only where it found one. Wavenumbers are with the slab held still, so by the reduced mass the stretch of a bond to one of its atoms is too low, by up to about half where that atom is much the lighter. Reactants and products are each at their lowest found, and apart, from runs that aren't among those timed here. Atoms count as bonded within 1.22 times the sum of their covalent radii plus 0.1 Å, and hollows of different stacking aren't told apart.", "search": "The learned potential PET-MAD began 18 scans and 40 guesses with the bonds half made, and refined the lowest, which it also tried at 24 other places. Another learned potential climbed from 32 copies of the lowest tops. DFT tried 3 of the lowest paths, and a lower one may exist. Moves between sites and conformers are taken to be faster than the step. One calculator jumped between all these structures, which is the likely cause of any warning on its trajectory's energy.", "known_errors": ["Against 15 barriers of small molecules on Ru, Rh, Ir and NiAl, derived from measurements (three are those of functionals that match molecular beams, one of them RPBE), the mean absolute error was 0.41 eV (46% of the mean size) in rev-vdW-DF2, 0.50 (55%) in r²SCAN+rVV10, 0.35 (39%) in optB88-vdW and 0.16 (18%) in RPBE. On average rev-vdW-DF2 put the 7 from the gas 0.56 eV (77%) too low, the 5 splittings on the surface 0.29 eV (31%) too low and the 3 recombinations 0.28 eV (22%) too high. In rev-vdW-DF2, 29 differences between them of over 0.2 eV (0.87 on average) were 58% off, and 86% had the right sign. So rev-vdW-DF2 missed our pass mark (0.2 eV and 25%, with differences under 50% off and 85% right in sign). RPBE met it. Trends between faces are barely tested. No measured case had a halogen, a precursor or a large ligand, or was on Mo or a silicide.", "A random 162 steps were searched again on PET-MAD alone, about three times as hard and from another seed. In rev-vdW-DF2 its top was over 0.1 eV lower (about 14% of a typical barrier) in 24, and that much higher in 11. Only 10 of the lower ones were converged saddles that lead to the products, and those were at most 0.5 eV lower.", "As a test of the program alone, VASP made r²SCAN+rVV10 single points on the same structures for 1099 steps of smaller fragments without spin. Its barriers differed from our DFT code's by a mean 0.004 eV (0.6% of their mean size), and by at most 0.03."], "outcome": "The top is a saddle that was converged on DFT's forces, with a negative curvature along its mode. DFT relaxations from its two sides gave the structures before and after it. Those could stop at 0.05 eV/Å, so either may be a shelf and no true minimum.", "top_above_the_reactants_eV": {"rev-vdW-DF2": 1.75, "r²SCAN+rVV10": 1.82, "optB88-vdW": 1.86, "RPBE": 1.98, "range": "0.23 eV, 12% of their mean size (0.11 eV without RPBE)"}, "reaction_energy_eV": {"rev-vdW-DF2": -0.78, "r²SCAN+rVV10": -1.0, "optB88-vdW": -0.77, "RPBE": -0.76, "range": "0.24 eV, 29% of their mean size (0.23 eV without RPBE)", "signs": "agree"}, "rates": {"about": "By transition-state theory, at kT/h over the highest in free energy of the top and the two sides, with no tunnelling, diffusion or count of equivalent paths. Where two fragments meet, a constant is per site, and is to be multiplied by both coverages. The adsorbate's atoms vibrate harmonically on a rigid slab, with imaginary modes and those under 50 cm⁻¹ raised to that, which understates the entropy of what is loosely bound.", "°C": [200, 300, 400], "forward": {"rev-vdW-DF2_zero_point_change_to_the_top_eV": -0.17, "rev-vdW-DF2_prefactor_over_the_top_at_300_°C_per_s": "4.3e+12", "log10_rate_constant_per_s": {"rev-vdW-DF2": [-4.2, -1.2, 0.9], "r²SCAN+rVV10": [-5.0, -1.8, 0.4], "optB88-vdW": [-5.5, -2.3, 0.0], "RPBE": [-6.7, -3.3, -0.9], "range": [2.5, 2.1, 1.8], "range_without_RPBE": [1.3, 1.1, 0.9]}}, "backward": {"rev-vdW-DF2_zero_point_change_to_the_top_eV": -0.05, "rev-vdW-DF2_prefactor_over_the_top_at_300_°C_per_s": "9.8e+12", "log10_rate_constant_per_s": {"rev-vdW-DF2": [-13.5, -8.9, -5.6], "r²SCAN+rVV10": [-16.6, -11.4, -7.7], "optB88-vdW": [-14.6, -9.7, -6.3], "RPBE": [-15.8, -10.7, -7.2], "range": [3.1, 2.5, 2.1], "range_without_RPBE": [3.1, 2.5, 2.1]}}}, "in_rev-vdW-DF2": {"apart": {"CH3CH(CH3)NC(CH2)NC(CH3)CH3*": "C to 1 Si (×2); N to 1 Si; N to 1 Ni and 1 Si", "CH3CH(CH2)NC(CH2)NC(CH3)CH3*": "C to 1 Ni; N to 1 Si (×2); C to 1 Si (×2)", "H*": "H to 1 Si"}, "along_the_path": {"before": {"eV_against_the_top_on_the_structures_mesh": -1.59, "parting_C18–H19_Å": 1.1, "bonded": "C to 1 Si (×2); N to 1 Si; N to 1 Ni and 1 Si"}, "top": {"eV_against_the_top_on_the_structures_mesh": 0.0, "parting_C18–H19_Å": 1.7, "bonded": "C to 1 Si (×2); N to 1 Si; N to 1 Ni and 1 Si; C to 1 Ni; H to 1 Ni"}, "after": {"eV_against_the_top_on_the_structures_mesh": -0.35, "parting_C18–H19_Å": 2.41, "bonded": "C to 1 Si (×2); N to 1 Si; N to 1 Ni and 1 Si; C to 1 Ni; H to 1 Ni and 1 Si"}}, "at_the_top": {"bonds_to_the_slab_Å": {"C1–Si(s)": [2.0], "N5–Si(s)": [2.02], "C6–Si(s)": [2.03], "N15–Si(s)": [1.88], "N15–Ni(s)": [2.05], "C18–Ni(s)": [2.15], "H19–Ni(s)": [1.5]}, "own_bonds_Å": {"C1–C4": 1.47, "C4–N5": 1.31, "N5–C6": 1.49, "C6–C7": 1.54, "C6–C11": 1.53, "C4–N15": 1.45, "N15–C16": 1.52, "C16–C18": 1.53, "C16–C22": 1.53}, "bader_charge_e": -2.19, "bader_charges_e": {"C1": -0.52, "C4": 0.87, "N5": -1.29, "C6": -0.22, "C7": 0.01, "C11": 0.01, "N15": -1.29, "C16": 0.29, "C18": -0.16, "C22": 0.02}, "work_function_eV": {"clean": 4.92, "with_it": 3.98}, "d_band_centre_of_the_bonded_atoms_when_clean_eV": -1.95, "largest_move_of_a_slab_atom_Å": 0.34, "wavenumbers_cm-1": "974i 69 114 129 145 179 205 233 240 251 277 288 317 342 347 355 400 416 420 463 478 503 540 591 639 678 724 742 773 825 885 903 929 941 971 980 989 1003 1053 1079 1093 1107 1116 1143 1153 1184 1288 1312 1341 1353 1362 1406 1406 1419 1428 1430 1436 1441 1468 1484 1812 2908 2911 2912 2938 2955 2971 2991 2999 3004 3007 3011 3012 3018 3115", "structure_Å": "C1 0.00 0.00 1.79; H2 0.75 -0.32 2.52; H3 -0.97 -0.47 2.02; C4 -0.11 1.44 1.53; N5 0.87 2.29 1.37; C6 2.31 2.08 1.72; C7 2.70 0.93 2.66; H8 2.11 0.95 3.60; H9 3.75 1.09 2.93; H10 2.65 -0.07 2.21; C11 2.76 3.37 2.42; H12 3.86 3.44 2.43; H13 2.36 4.27 1.94; H14 2.40 3.36 3.46; N15 -1.42 1.88 1.11; C16 -2.39 1.89 2.28; H17 -2.34 0.88 2.73; C18 -3.84 2.14 1.84; H19 -4.28 1.03 0.63; H20 -4.14 3.18 2.03; H21 -4.52 1.49 2.41; C22 -1.95 2.92 3.32; H23 -1.98 3.93 2.88; H24 -2.64 2.89 4.18; H25 -0.93 2.73 3.68; Si(s) 0.56 -0.65 -0.02; Si(s) 0.74 3.22 -0.41; Si(s) 3.10 1.61 -0.09; Si(s) -2.20 0.97 -0.34; Ni(s) -1.70 3.46 -0.17; Ni(s) -4.15 2.22 -0.29"}}, "notes": ["Whatever has over nine atoms other than H is in a wider cell than the rest. Each energy is taken against its own cell's clean slab."], "doubts": ["Some of these results are doubtful; see the notes after them."], "notes_on_the_results": {"doubts": ["CH3CH(CH2)NC(CH2)NC(CH3)CH3* moves an atom of the slab by 0.94 Å, so it doesn't simply lie on the face as that was cut."]}, "run_times": ["a search for a fragment's poses with the learned potential PET-MAD (145 atoms): 1,314 s on 16 vCPUs (AMD EPYC).", "a search for a step's saddles with the learned potential PET-MAD (145 atoms): 2,181 s on 16 vCPUs (Intel Xeon).", "rev-vdW-DF2 search for a saddle and its ends in our DFT code, with the learned potential PET-MAD choosing the steps (145 atoms): 1,779 s on 16 vCPUs (AMD EPYC).", "rev-vdW-DF2 relaxation of a slab in our DFT code (120 atoms): 55 s on 16 vCPUs (AMD EPYC).", "rev-vdW-DF2 single point on a slab in our DFT code, with a search for lower electronic states, 3 runs (120 to 145 atoms): 33 to 697 s each on 16 vCPUs (AMD EPYC, Intel Xeon).", "r²SCAN+rVV10 single point on a slab in our DFT code, with a search for lower electronic states, 2 runs (120 to 145 atoms): 292 to 370 s each on 16 vCPUs (AMD EPYC).", "optB88-vdW single point on a slab in our DFT code, with a search for lower electronic states, 2 runs (120 to 145 atoms): 95 to 115 s each on 16 vCPUs (AMD EPYC).", "RPBE single point on a slab in our DFT code, with a search for lower electronic states, 2 runs (120 to 145 atoms): 73 to 183 s each on 16 vCPUs (AMD EPYC, Intel Xeon).", "searches for saddles and their ends with a learned potential, and not DFT (145 atoms): 32 s on one shared H100.", "rev-vdW-DF2 force constants of an adsorbate by finite differences in our DFT code, 5 runs (145 atoms): 673 to 1,571 s each on 16 vCPUs (AMD EPYC, Intel Xeon)."]}